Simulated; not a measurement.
{"material": "amorphous SiO₂/largely crystalline HfO₂ with an oxide layer of 75% Lu and 25% Ti", "family": "dipole layers between amorphous silica and largely crystalline hafnia", "design": {"dopant": "Lu", "codopant": "Ti", "share": 25}, "added_cations_1e14_per_cm2": {"Lu": 5.44, "Ti": 1.81}, "method": "Learned potentials made this structure. NEP89 quenched the two films, and PET-MAD relaxed them, and then, with every mass set to 25 u, melted the middle of the stack at 5000 K, held it at 3200 K for 4.5 ps, cooled it to 1400 K in 9 ps and then to 100 K, and relaxed it. r²SCAN at 500 eV (PAW, Γ point, dipole correction) then relaxed it for up to 12 steps, towards 0.12 eV/Å. Atoms tagged 0 stayed where the potentials put them, and those tagged 2 moved as one body. The undoped stacks' and crystalline oxides' values were calculated beforehand in the DFT code, with the same PAW files. A threshold shift is the vacuum step of a blank, which is the same stack with a layer of HfO₂, less this stack's.", "check_against_measurements": "This method missed its check: for six elements, differences between mean shifts were 0.32 V off, where 0.25 was allowed and predicting no change gives 0.44. That supports a large change's direction, and not its size. The other quantities are unchecked. No measured shift was compared for Lu. Measured with Ti alone, in other stacks: about +0.25 V for 1 nm of its oxide (Maeng et al., Applied Physics Letters 96, 082905, 2010).", "limits": "There is no silicon channel, gate metal or fixed charge, and the layer was put at the interface by hand. The potentials have no explicit long-range electrostatics. PET-MAD's energies favour large dipoles more than r²SCAN's do, so it probably exaggerates differences between layers. The slab's free faces can set its gap. The melt's height is fixed by an assumed volume for each oxide, which the added thickness mostly repeats.", "note": "This is one small glass. Its step scatters from glass to glass by 0.6 to 1.2 V, depending on the layer, so only the mean of many is a prediction. A state's shares are as the DFT code divides it among the atoms, and another division would give other shares.", "zero_of_the_shifts": "The blank only adds HfO₂ to HfO₂, which should shift nothing, yet its vacuum step lies 0.26 ± 0.05 V from that of the stack with no layer, for an unknown cause. So the zero of these shifts is unsure by about that much, and those from the blank were mostly more negative than the measured ones. This layer's mean shift is negative from the blank and positive from the stack with no layer, so the calculation doesn't show which way it moves a threshold.", "threshold_shift_of_all_cells_V": {"mean": -0.221, "standard_error": 0.071, "cells": 128, "mean_from_the_stack_with_no_layer": 0.044}, "r2SCAN": {"vacuum_step_hafnia_less_silica_eV": -1.385, "slab_gap_eV": 3.344, "highest_filled_state_shares": {"Si": 0.0, "O": 0.93, "Hf": 0.02, "Lu": 0.04, "Ti": 0.01}, "lowest_empty_state_shares": {"Si": 0.0, "O": 0.23, "Hf": 0.06, "Lu": 0.01, "Ti": 0.7}, "threshold_shift_V": -0.22, "largest_force_left_eV_per_angstrom": 0.977, "dopants": {"Lu": {"effective_coordination_number": 5.03, "oxygen_bond_angstrom": 2.202, "share_of_its_oxygens_on_Si": 0.48, "share_of_its_oxygens_on_Hf": 0.43}, "Ti": {"effective_coordination_number": 5.28, "oxygen_bond_angstrom": 1.941, "share_of_its_oxygens_on_Si": 0.09, "share_of_its_oxygens_on_Hf": 0.82}}, "Si_O_Si_bridges": 43, "oxygens_on_one_Si": 11, "O_O_bonds": 0}, "structure_from_the_learned_potentials": {"cell_angstrom": [10.5, 10.5, 29.0], "elements": "Si Si O O Si O O Si O Si Si Si O O O O Si Si O O O O Si O O O O O Si O Si O O O O O Si O Si O Si O O O O O O O O O Si O Si Si Si Si O Si O O O O O Si Si O O O O O O Si O Hf O Hf O O O O O O O O O Hf O Hf Hf O O O O O O Hf Hf O Hf Hf O O O O O O Hf Hf O Hf Hf Hf O O Hf O Hf O O Hf O Hf O O Hf Hf O Hf O O O O O O Hf O O O O Hf O Hf O O O Lu O Lu O O Ti O O O O O Lu Lu Lu O O Lu O Ti O", "tags": "011000010001101000101101010110100101011010111000000101110001111011010101222121111121211212211212111121122221112122212222222212112221112211221111111111111111111111111", "positions_angstrom": [[4.136, 7.156, 6.306], [8.926, 10.334, 12.888], [7.624, 2.79, 11.019], [8.192, 3.64, 8.625], [0.783, 10.255, 5.958], [3.46, 0.611, 8.99], [5.888, 6.121, 8.525], [4.105, 5.649, 12.464], [10.328, 5.417, 7.903], [1.398, 2.364, 6.452], [1.23, 7.497, 5.877], [4.963, 8.246, 11.959], [8.996, 9.589, 11.432], [1.045, 3.868, 6.028], [2.616, 2.925, 10.031], [9.166, 0.664, 8.823], [3.33, 0.616, 7.383], [4.938, 7.411, 8.922], [9.362, 5.875, 14.135], [4.761, 0.127, 6.844], [6.578, 3.562, 13.292], [5.282, 6.771, 12.658], [5.347, 4.935, 7.503], [3.088, 0.78, 11.648], [4.253, 4.158, 8.412], [6.024, 9.481, 11.885], [7.31, 9.97, 7.059], [1.35, 6.33, 9.807], [9.574, 8.105, 11.109], [4.71, 5.647, 6.187], [8.694, 3.657, 10.144], [0.608, 2.029, 7.833], [0.932, 1.259, 5.323], [1.069, 0.723, 10.08], [3.703, 7.352, 7.865], [4.307, 4.708, 11.147], [5.804, 9.42, 7.128], [5.07, 2.332, 10.399], [9.376, 5.454, 12.513], [8.168, 1.87, 6.678], [10.455, 1.553, 9.233], [9.794, 10.191, 6.555], [5.278, 1.592, 14.107], [7.933, 1.185, 12.886], [3.793, 8.945, 12.836], [0.265, 6.257, 5.434], [1.03, 7.616, 7.507], [5.348, 8.243, 6.059], [2.071, 10.156, 6.977], [5.714, 8.797, 8.631], [7.937, 3.423, 7.051], [10.084, 2.811, 10.144], [8.584, 0.428, 7.302], [2.603, 1.309, 10.192], [4.142, 3.572, 9.978], [1.374, 6.524, 11.413], [6.418, 3.913, 6.874], [10.377, 4.962, 6.341], [2.784, 7.264, 5.45], [4.513, 7.67, 10.452], [0.727, 8.093, 11.62], [0.506, 5.455, 12.201], [8.85, 5.06, 10.872], [0.256, 6.779, 8.672], [7.908, 2.863, 12.608], [8.873, 7.066, 12.073], [2.973, 2.084, 6.753], [9.68, 7.709, 9.507], [0.846, 8.879, 5.107], [1.872, 4.678, 16.631], [8.918, 4.305, 6.096], [6.063, 2.924, 14.708], [3.531, 0.306, 23.829], [10.15, 7.304, 22.365], [6.017, 2.055, 22.065], [8.611, 5.568, 19.742], [6.014, 5.554, 22.072], [4.566, 7.236, 20.257], [7.134, 5.601, 18.213], [7.478, 2.272, 15.284], [4.875, 2.018, 18.305], [2.065, 0.285, 20.013], [0.765, 9.052, 22.073], [2.113, 3.943, 19.636], [0.763, 5.555, 22.079], [3.707, 5.116, 15.854], [7.265, 3.87, 20.126], [2.238, 2.055, 23.457], [5.854, 0.058, 18.137], [8.779, 3.803, 23.834], [8.74, 2.06, 21.87], [1.879, 1.954, 18.139], [4.505, 8.809, 18.269], [3.493, 2.061, 21.873], [9.841, 0.251, 20.249], [10.15, 3.804, 22.362], [3.326, 1.983, 19.662], [10.171, 5.669, 18.202], [0.626, 3.643, 18.229], [8.388, 2.14, 19.846], [6.015, 9.053, 22.07], [9.841, 9.065, 18.319], [9.88, 3.872, 20.125], [3.491, 9.052, 21.877], [3.528, 3.804, 23.832], [8.737, 5.553, 21.877], [2.236, 5.553, 23.462], [3.167, 9.062, 19.74], [10.172, 0.628, 16.508], [8.418, 9.081, 19.783], [2.236, 9.053, 23.46], [0.584, 0.317, 18.544], [8.779, 0.307, 23.824], [8.778, 7.304, 23.835], [7.486, 9.052, 23.458], [9.865, 7.322, 20.135], [10.154, 0.304, 22.357], [6.338, 3.803, 23.883], [3.488, 5.553, 21.875], [7.487, 2.055, 23.454], [3.528, 7.303, 23.83], [4.903, 0.305, 22.359], [6.34, 0.306, 23.883], [1.088, 3.802, 23.889], [3.285, 5.519, 19.799], [7.485, 5.553, 23.46], [7.331, 7.245, 20.174], [5.959, 3.832, 18.518], [1.09, 0.305, 23.883], [1.088, 7.306, 23.893], [6.337, 7.305, 23.886], [7.54, 2.693, 17.979], [4.567, 0.196, 20.088], [9.85, 2.004, 18.473], [4.9, 3.804, 22.358], [8.74, 9.05, 21.875], [4.616, 3.8, 20.193], [4.518, 5.435, 18.145], [0.766, 2.056, 22.07], [4.9, 7.302, 22.359], [7.317, 0.402, 19.712], [5.936, 7.197, 18.72], [7.022, 8.783, 18.252], [7.505, 0.407, 16.928], [9.175, 3.744, 12.966], [6.679, 0.136, 15.013], [5.046, 10.203, 16.256], [1.899, 9.743, 12.713], [2.782, 6.54, 12.124], [3.914, 6.992, 15.931], [0.447, 7.516, 18.347], [1.841, 9.447, 14.814], [9.842, 3.521, 16.508], [2.061, 7.128, 19.391], [8.349, 9.513, 14.196], [1.881, 9.23, 17.974], [10.384, 5.482, 15.804], [3.328, 8.941, 16.221], [10.311, 9.401, 15.353], [3.796, 4.882, 13.872], [5.384, 3.813, 15.906], [5.226, 0.963, 11.956], [10.45, 0.071, 13.351], [8.772, 1.952, 16.686], [0.352, 7.499, 16.495]]}, "structure_after_r2SCAN": {"cell_angstrom": [10.5, 10.5, 29.0], "elements": "Si Si O O Si O O Si O Si Si Si O O O O Si Si O O O O Si O O O O O Si O Si O O O O O Si O Si O Si O O O O O O O O O Si O Si Si Si Si O Si O O O O O Si Si O O O O O O Si O Hf O Hf O O O O O O O O O Hf O Hf Hf O O O O O O Hf Hf O Hf Hf O O O O O O Hf Hf O Hf Hf Hf O O Hf O Hf O O Hf O Hf O O Hf Hf O Hf O O O O O O Hf O O O O Hf O Hf O O O Lu O Lu O O Ti O O O O O Lu Lu Lu O O Lu O Ti O", "tags": "011000010001101000101101010110100101011010111000000101110001111011010101222121111121211212211212111121122221112122212222222212112221112211221111111111111111111111111", "positions_angstrom": [[4.136, 7.156, 6.306], [9.238, 10.399, 12.736], [7.576, 2.961, 11.041], [8.192, 3.64, 8.625], [0.783, 10.255, 5.958], [3.46, 0.611, 8.99], [5.888, 6.121, 8.525], [4.14, 5.197, 12.366], [10.328, 5.417, 7.903], [1.398, 2.364, 6.452], [1.23, 7.497, 5.877], [4.858, 7.849, 12.058], [9.265, 9.675, 11.242], [1.045, 3.868, 6.028], [2.741, 2.822, 10.163], [9.166, 0.664, 8.823], [3.33, 0.616, 7.383], [4.938, 7.411, 8.922], [9.0, 5.916, 14.083], [4.761, 0.127, 6.844], [6.611, 3.164, 13.427], [5.238, 6.384, 12.707], [5.347, 4.935, 7.503], [3.21, 0.462, 11.516], [4.253, 4.158, 8.412], [6.003, 9.025, 12.115], [7.31, 9.97, 7.059], [1.266, 6.184, 9.817], [9.71, 8.167, 10.994], [4.71, 5.647, 6.187], [8.69, 3.693, 10.137], [0.608, 2.029, 7.833], [0.932, 1.259, 5.323], [1.05, 0.722, 10.07], [3.703, 7.352, 7.865], [4.622, 4.505, 10.996], [5.804, 9.42, 7.128], [5.251, 2.15, 10.065], [9.274, 5.605, 12.473], [8.168, 1.87, 6.678], [10.445, 1.564, 9.232], [9.794, 10.191, 6.555], [5.181, 0.946, 13.478], [8.19, 1.144, 12.554], [3.694, 8.472, 12.989], [0.265, 6.257, 5.434], [1.03, 7.616, 7.507], [5.348, 8.243, 6.059], [2.071, 10.156, 6.977], [5.714, 8.797, 8.631], [7.937, 3.423, 7.051], [10.064, 2.82, 10.16], [8.584, 0.428, 7.302], [2.591, 1.207, 10.22], [4.274, 3.401, 9.874], [1.384, 6.376, 11.414], [6.418, 3.913, 6.874], [10.377, 4.962, 6.341], [2.784, 7.264, 5.45], [4.497, 7.559, 10.469], [0.862, 8.005, 11.486], [0.426, 5.505, 12.362], [8.857, 5.104, 10.882], [0.256, 6.779, 8.672], [7.959, 2.763, 12.591], [8.964, 7.197, 12.0], [2.973, 2.084, 6.753], [9.684, 7.733, 9.423], [0.846, 8.879, 5.107], [1.54, 3.465, 16.012], [8.918, 4.305, 6.096], [5.932, 2.059, 14.412], [3.198, -1.019, 23.194], [9.818, 5.978, 21.73], [5.684, 0.729, 21.43], [8.264, 4.259, 19.102], [5.682, 4.228, 21.437], [4.27, 5.959, 19.604], [6.793, 4.288, 17.577], [7.149, 1.146, 14.924], [4.529, 0.719, 17.708], [1.794, -0.987, 19.433], [0.433, 7.727, 21.438], [1.791, 2.668, 18.972], [0.431, 4.23, 21.443], [3.403, 4.05, 15.497], [6.96, 2.579, 19.512], [1.905, 0.73, 22.822], [5.618, -1.185, 17.503], [8.447, 2.478, 23.198], [8.408, 0.734, 21.234], [1.547, 0.662, 17.527], [4.274, 7.641, 17.628], [3.16, 0.736, 21.238], [9.562, -1.147, 19.601], [9.818, 2.479, 21.727], [2.997, 0.701, 19.043], [9.796, 4.371, 17.544], [0.277, 2.33, 17.59], [8.05, 0.834, 19.229], [5.683, 7.728, 21.435], [9.558, 7.662, 17.588], [9.561, 2.561, 19.483], [3.159, 7.727, 21.241], [3.196, 2.478, 23.196], [8.405, 4.228, 21.242], [1.904, 4.228, 22.827], [2.92, 7.813, 19.104], [9.966, -0.737, 16.019], [8.15, 7.734, 19.115], [1.904, 7.727, 22.825], [0.318, -1.009, 17.928], [8.447, -1.019, 23.188], [8.445, 5.979, 23.2], [7.153, 7.727, 22.823], [9.551, 5.994, 19.534], [9.821, -1.021, 21.721], [6.006, 2.477, 23.248], [3.155, 4.228, 21.24], [7.155, 0.73, 22.818], [3.195, 5.978, 23.195], [4.571, -1.021, 21.724], [6.008, -1.019, 23.248], [0.755, 2.477, 23.254], [2.954, 4.225, 19.208], [7.153, 4.227, 22.825], [7.011, 5.939, 19.509], [5.636, 2.515, 17.915], [0.758, -1.02, 23.248], [0.755, 5.981, 23.258], [6.005, 5.979, 23.25], [7.153, 1.265, 17.426], [4.291, -1.08, 19.508], [9.519, 0.681, 17.877], [4.567, 2.478, 21.723], [8.407, 7.725, 21.24], [4.292, 2.503, 19.581], [4.167, 4.154, 17.574], [0.433, 0.73, 21.435], [4.568, 5.976, 21.724], [7.047, -0.944, 19.1], [5.622, 5.931, 18.046], [6.757, 7.482, 17.59], [7.306, -0.967, 16.253], [9.16, 3.731, 13.08], [6.346, -0.851, 14.278], [4.776, 9.186, 15.634], [1.851, 9.561, 12.733], [2.828, 6.097, 11.982], [3.691, 5.914, 15.597], [0.206, 6.145, 17.756], [1.323, 8.389, 14.376], [9.544, 2.217, 15.891], [1.766, 5.837, 18.821], [8.559, 9.372, 13.787], [1.663, 7.988, 17.402], [10.046, 4.217, 15.17], [3.056, 7.876, 15.566], [9.863, 7.858, 14.952], [3.756, 4.142, 13.516], [5.07, 2.714, 15.617], [5.366, 0.568, 11.407], [10.717, 0.336, 13.107], [8.53, 0.5, 16.144], [0.408, 6.074, 15.968]]}, "run_times": ["melt and quench of 2 cells with the learned potential PET-MAD, 64 runs (165 atoms): 2,186 to 5,502 s each on 4 vCPUs (AMD EPYC, Intel Xeon).", "r²SCAN relaxation, 128 runs (165 atoms): 105 to 862 s each on 16 vCPUs (AMD EPYC, Intel Xeon).", "HSE06 single point, 4 runs (165 atoms): 472 to 562 s each on 16 vCPUs (AMD EPYC)."]}